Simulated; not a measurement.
{"formula": "SiC", "space_group": "P6_3mc", "property": "a dopant's or impurity's charge states, levels and formation energy", "of": {"defect": "Ag on Si's site", "site": ["Si", "2b", "1/3", "2/3", 0.2501]}, "series": ["Guests on Si's site in SiC (P6_3mc)", "Ag on Si's site in different crystals"], "results": {"r²SCAN": {"method": {"name": "r²SCAN supercell at one k-point, searched from several starting structures in PBEsol, corrected for its size, and set against HSE06's band edges, with the energies of the states that are stable or nearly so from a larger supercell of 184 atoms", "program": "VASP 6.6.1 for the supercells and the alignment of the band edges, and our DFT code for the host's permittivities, gap in HSE06 and competing phases, with our own scripts for the search, the relaxations and the size correction", "known_error": "As it's run here, against 33 measured levels of 4d and 5d metals on a site (21 in Si or Ge), this method was 0.18 eV off on average, or 14% of the gap (35% at worst), and mostly too high, where guessing mid-gap is 26% off. Any that it didn't find in the gap (5) count as at its edge. That passed our mark. The tests of the method as it's run here weren't blind: the calculation, and our rules for which values count, were refined after results on those cases had been seen, though nothing was fitted to them. Formation energies were checked only for 8 interstitial 3d metals in Si, and were 0.43 eV (16%) from measured ones on average, and mostly too low.", "formation_energies": "They are VASP's, all raised by 0.02 eV, which is our DFT code's difference from it on single points at a charge of 0, each with its own elements. That is because VASP's PAW files here are lighter."}, "values": {"host_band_gap_in_HSE06_eV": 3.14, "stable_charges": [1, 0, -1, -2, -3], "further_charges_may_be_stable": true, "transition_levels": [{"charges": "+1/0", "above_valence_band_eV": null, "below_conduction_band_eV": null}, {"charges": "0/-1", "above_valence_band_eV": 1.69, "below_conduction_band_eV": 1.45}, {"charges": "-1/-2", "above_valence_band_eV": 2.24, "below_conduction_band_eV": 0.9}, {"charges": "-2/-3", "above_valence_band_eV": 2.69, "below_conduction_band_eV": 0.45}], "formation_energy_with_fermi_level_at_valence_band_top_eV": {"+1": null, "0": 6.19, "-1": 7.88, "-2": 10.12, "-3": 12.81}, "formation_energy_with_fermi_level_in_mid_gap_eV": 6.19, "growth_for_these_energies": {"favours_the_defect": "most", "chemical_potentials_from_elements_at_0_K_eV": {"Ag": 0.0, "Si": -0.59}, "in_equilibrium_with": ["elemental Ag", "elemental C"]}, "unpaired_electrons": {"+1": 2, "0": 3, "-1": 2, "-2": 1, "-3": 0}, "capture_of_a_carrier": {"charge_before": -1, "captures": "hole", "zero_phonon_line_eV": 1.69, "relaxation_energy_eV": 0.22, "mean_phonon_energy_meV": 81, "huang_rhys_factor": 2.7, "classical_barrier_to_nonradiative_capture_eV": 2.49, "emission_peak_if_radiative_eV": 1.47, "emission_width_at_300_K_eV": 0.33}}, "bader_charges": {"method": "Bader's partition of r²SCAN's density in our DFT code, on VASP's structures and spins, in units of e. They are usually much smaller than formal charges.", "by_the_cell's_charge": {"+2": {"guest": 0.52, "atom_that_it_replaces": 2.88, "nearest_neighbours": [{"element": "C", "count": 4, "mean_charge": -2.2, "in_the_perfect_crystal": -2.89}]}, "+1": {"guest": 0.48, "atom_that_it_replaces": 2.88, "nearest_neighbours": [{"element": "C", "count": 4, "mean_charge": -2.28, "in_the_perfect_crystal": -2.89}]}, "0": {"guest": 0.44, "atom_that_it_replaces": 2.88, "nearest_neighbours": [{"element": "C", "count": 4, "mean_charge": -2.38, "in_the_perfect_crystal": -2.89}]}, "−1": {"guest": 0.4, "atom_that_it_replaces": 2.88, "nearest_neighbours": [{"element": "C", "count": 4, "mean_charge": -2.5, "in_the_perfect_crystal": -2.89}]}, "−2": {"guest": 0.33, "atom_that_it_replaces": 2.88, "nearest_neighbours": [{"element": "C", "count": 4, "mean_charge": -2.62, "in_the_perfect_crystal": -2.89}]}, "−3": {"guest": 0.24, "atom_that_it_replaces": 2.88, "nearest_neighbours": [{"element": "C", "count": 4, "mean_charge": -2.74, "in_the_perfect_crystal": -2.89}]}}}, "second_code": {"method": "Our DFT code repeated the stable states in r²SCAN as single points on VASP's structures and spins, with its own PAW files and its own energies of the elements. It then searched each for a lower electronic state, with the spin free and the atoms held. The structures, the band edges, any change in a larger supercell and any hydrogen-like estimate are taken from the first calculation, so those aren't checked.", "levels_above_valence_band": {"(0/−1)": {"VASP_eV": 1.69, "dft_eV": 1.67, "difference_as_percent_of_the_gap": -0.5}, "(−1/−2)": {"VASP_eV": 2.24, "dft_eV": 2.22, "difference_as_percent_of_the_gap": -0.6}, "(−2/−3)": {"VASP_eV": 2.69, "dft_eV": 2.67, "difference_as_percent_of_the_gap": -0.8}}, "formation_energy_from_the_elements_in_mid_gap": {"VASP_eV": 6.76, "dft_eV": 6.78, "difference_as_percent": 0.3}, "search_by_charge": {"+2": "It found no state more than 0.05 eV lower.", "+1": "It found no state more than 0.05 eV lower.", "0": "It found no state more than 0.05 eV lower.", "−1": "It found no state more than 0.05 eV lower.", "−2": "It found no state more than 0.05 eV lower.", "−3": "It found no state more than 0.05 eV lower."}}, "g0w0": {"method": "Our DFT code ran G₀W₀ from r²SCAN, without spin–orbit coupling, on the host's own cell, with a k-mesh of 6×6×2, and on the defect's closed shells, with the supercell's 96 sites and one k-point. A closed shell's quasiparticle gives the level with the atoms held, and our own code corrects that for the cell's size, taking its charge as a point. VASP's energy of the relaxation that follows is added where an electron leaves, and subtracted where one arrives. A level that takes several electrons at once is the mean of its steps. These levels weren't converged in the cell's size or checked against measurements, and a d or f level can depend strongly on the functional from which G₀W₀ starts.", "host's_gap_eV": 3.47, "levels": {"(−2/−3)": {"r²SCAN's_level_as_percent_of_HSE06's_gap": 86, "G₀W₀'s_level_above_its_valence_band_eV": 2.68, "as_percent_of_its_gap": 77, "steps": [{"from_charge": -3, "to_charge": -2, "G₀W₀'s_level_with_the_atoms_held_eV": 2.54, "r²SCAN's_relaxation_energy_eV": 0.25, "change_in_a_larger_supercell_eV": -0.11}]}}}}, "HSE06": {"method": {"name": "HSE06 supercell at one k-point, with the atoms relaxed from where r²SCAN left them after a search in PBEsol, and from its own state with a further hole, and corrected for its size, with r²SCAN's changes of energy in a larger supercell of 184 atoms", "program": "Our DFT code, after the semilocal runs in VASP 6.6.1, with our own scripts for the search, the relaxations and the size correction", "known_error": "As it's run here, against 33 measured levels of 4d and 5d metals on a site (21 in Si or Ge), this method was 0.12 eV off on average, or 10% of the gap (32% at worst), and mostly too high, where guessing mid-gap is 26% off. Any that it didn't find in the gap (6) count as at its edge. That passed our mark. The tests of the method as it's run here weren't blind: the calculation, and our rules for which values count, were refined after results on those cases had been seen, though nothing was fitted to them."}, "values": {"host_band_gap_eV": 3.14, "stable_charges": [1, 0, -1, -2, -3], "transition_levels": [{"charges": "+1/0", "above_valence_band_eV": 0.33, "below_conduction_band_eV": 2.81}, {"charges": "0/-1", "above_valence_band_eV": 1.46, "below_conduction_band_eV": 1.68}, {"charges": "-1/-2", "above_valence_band_eV": 2.07, "below_conduction_band_eV": 1.07}, {"charges": "-2/-3", "above_valence_band_eV": 2.48, "below_conduction_band_eV": 0.66}], "capture_of_a_carrier": {"charge_before": 0, "captures": "electron", "zero_phonon_line_eV": 1.68, "relaxation_energy_eV": 0.23, "mean_phonon_energy_meV": 84, "huang_rhys_factor": 2.8, "classical_barrier_to_nonradiative_capture_eV": 2.22, "emission_peak_if_radiative_eV": 1.44, "emission_width_at_300_K_eV": 0.34}}}, "DD-RSH-CAM": {"method": {"name": "DD-RSH-CAM supercell at one k-point, with the atoms relaxed from where r²SCAN left them after a search in PBEsol, and from its own state with a further hole, and corrected for its size, with r²SCAN's changes of energy in a larger supercell of 184 atoms", "program": "Our DFT code, after the semilocal runs in VASP 6.6.1, with our own scripts for the search, the relaxations and the size correction", "known_error": "As it's run here, against 31 measured levels of 4d and 5d metals on a site (21 in Si or Ge), this method was 0.17 eV off on average, or 13% of the gap (32% at worst), and mostly too high, where guessing mid-gap is 25% off. Any that it didn't find in the gap (6) count as at its edge. That passed our mark. It gave no value for 2 more. The tests of the method as it's run here weren't blind: the calculation, and our rules for which values count, were refined after results on those cases had been seen, though nothing was fitted to them."}, "values": {"host_band_gap_eV": 3.34, "stable_charges": [2, 1, 0, -1, -2, -3], "transition_levels": [{"charges": "+2/+1", "above_valence_band_eV": 0.03, "below_conduction_band_eV": 3.31}, {"charges": "+1/0", "above_valence_band_eV": 0.47, "below_conduction_band_eV": 2.86}, {"charges": "0/-1", "above_valence_band_eV": 1.65, "below_conduction_band_eV": 1.69}, {"charges": "-1/-2", "above_valence_band_eV": 2.25, "below_conduction_band_eV": 1.09}, {"charges": "-2/-3", "above_valence_band_eV": 2.64, "below_conduction_band_eV": 0.7}], "capture_of_a_carrier": {"charge_before": 0, "captures": "electron", "zero_phonon_line_eV": 1.69, "relaxation_energy_eV": 0.24, "mean_phonon_energy_meV": 83, "huang_rhys_factor": 2.9, "classical_barrier_to_nonradiative_capture_eV": 2.15, "emission_peak_if_radiative_eV": 1.44, "emission_width_at_300_K_eV": 0.35}}}}, "agreement": "The functionals r²SCAN, HSE06 and DD-RSH-CAM agree that this defect can turn positive (a donor level) or negative (an acceptor level), but not on its charges: in r²SCAN and HSE06 it is stable at a charge of +1, 0, −1, −2 and −3; in DD-RSH-CAM at +2, +1, 0, −1, −2 and −3. A level counts here however deep it is, and needn't dope the crystal. In r²SCAN a state at a disputed charge isn't counted, so that difference may not be real. Further charges may be stable in r²SCAN. Of the levels that can be compared, (0/−1) differs most: r²SCAN, HSE06 and DD-RSH-CAM put it 54%, 46% and 49% of the way up their gaps, and differ by 8% of the gap. Levels that aren't settled in r²SCAN are left out of this comparison, and may differ more. These results aren't independent: the hybrids start from r²SCAN's structures and spins, from each other's, or from their own with a further hole, and try no other charge, and r²SCAN takes HSE06's band edges.", "formation_energy_from_the_elements_in_mid_gap": {"about": "The guest comes from its element at 0 K, and any atom that it replaces returns to its own, so no compound limits their chemical potentials. The Fermi level is in the middle of HSE06's gap, and each method has its own lowest charge there. The elements have r²SCAN's structures and magnetic orders in each method, but for weak moments and moves worth under 0.05 eV, and any change that r²SCAN found in a larger supercell is added in each, unless the notes on HSE06 say otherwise. Unless it's noted otherwise, the r²SCAN and rev-vdW-DF2 values are VASP's, shifted by our DFT code's difference from it on single points in r²SCAN. The HSE06 value comes from the same code and supercells as its levels, with no dispersion forces. The rev-vdW-DF2 value comes from single points in VASP on r²SCAN's structures and spins, at each charge within 0.5 eV of the lowest in r²SCAN. HSE06's and rev-vdW-DF2's formation energies haven't been checked against measurements. The charge in mid-gap is 0 in r²SCAN, −1 in HSE06, −1 in rev-vdW-DF2.", "r²SCAN": {"program": "VASP, shifted towards our DFT code", "charge": 0, "energy_eV": 6.78}, "HSE06": {"program": "our DFT code", "charge": -1, "energy_eV": 7.1, "by_charge_with_fermi_level_at_valence_band_top_eV": {"+1": 6.88, "0": 7.21, "−1": 8.67, "−2": 10.74, "−3": 13.22}}, "rev-vdW-DF2": {"program": "VASP, shifted towards our DFT code", "charge": -1, "energy_eV": 6.62}, "agreement": {"on_the_sign": "they agree", "spread_eV": 0.48, "spread_as_percent_of_the_mean_size": 7}}, "explaining_quantities": {"about": "These are for the first supercell, and the charges that came out stable, except those whose energy is only an estimate. Each functional relaxes from the last one's structure, and stops once it's predicted to gain under 8 meV more (16 in r²SCAN, after its first step), so distances may be a few hundredths of an Å off its own minimum, or still the last one's. One k-point can split bonds that should be equal, by as much as 6% for a soft centre in a narrow gap, and so a splitting of that size doesn't show a real distortion. A guest's move off its site may be false too. Orbitals are Kohn–Sham ones at the supercell's one k-point, which misses the band edges, and count from that functional's own valence-band top with no correction for the cell's charge, so they aren't transition levels. The nearest atoms needn't all be bonded.", "host_band_edges_on_r²SCAN's_structure_with_the_mean_potentials_aligned": {"r²SCAN": {"valence_band_top_eV": 0.0, "conduction_band_bottom_eV": 2.61}, "HSE06": {"valence_band_top_eV": -0.48, "conduction_band_bottom_eV": 2.66}}, "host_static_permittivity_in_r²SCAN_principal_values": [9.8, 9.8, 10.4], "r²SCAN": {"moments_and_shares": "within VASP's atomic spheres", "nearest_atoms_of_the_replaced_atom_Å": {"C": [1.89, 1.89, 1.89, 1.89]}, "by_charge": {"+2": {"is_settled": false, "nearest_atoms_Å": {"C": [2.12, 2.12, 2.12, 2.13]}, "guest_off_its_site_Å": 0.02, "largest_move_of_a_host_atom_Å": 0.25, "the_cell's_moment_μB": 1, "moment_on_the_guest_μB": 0.15, "highest_filled_orbital": {"eV": -0.15, "percent_on_the_guest": 25}, "lowest_empty_orbital": {"eV": 0.19, "percent_on_the_guest": 25}}, "+1": {"is_settled": false, "nearest_atoms_Å": {"C": [2.12, 2.12, 2.14, 2.15]}, "guest_off_its_site_Å": 0.01, "largest_move_of_a_host_atom_Å": 0.25, "the_cell's_moment_μB": 2, "moment_on_the_guest_μB": 0.3, "highest_filled_orbital": {"eV": 0.09, "percent_on_the_guest": 24}, "lowest_empty_orbital": {"eV": 0.35, "percent_on_the_guest": 25}}, "0": {"nearest_atoms_Å": {"C": [2.14, 2.14, 2.14, 2.15]}, "guest_off_its_site_Å": 0.01, "largest_move_of_a_host_atom_Å": 0.26, "the_cell's_moment_μB": 3, "moment_on_the_guest_μB": 0.45, "highest_filled_orbital": {"eV": 0.3, "percent_on_the_guest": 25}, "lowest_empty_orbital": {"eV": 1.13, "percent_on_the_guest": 32}}, "-1": {"nearest_atoms_Å": {"C": [2.14, 2.14, 2.14, 2.14]}, "guest_off_its_site_Å": 0.01, "largest_move_of_a_host_atom_Å": 0.26, "the_cell's_moment_μB": 2, "moment_on_the_guest_μB": 0.34, "highest_filled_orbital": {"eV": 1.03, "percent_on_the_guest": 32}, "lowest_empty_orbital": {"eV": 1.25, "percent_on_the_guest": 34}}, "-2": {"nearest_atoms_Å": {"C": [2.14, 2.14, 2.15, 2.16]}, "guest_off_its_site_Å": 0.01, "largest_move_of_a_host_atom_Å": 0.27, "the_cell's_moment_μB": 1, "moment_on_the_guest_μB": 0.19, "highest_filled_orbital": {"eV": 1.21, "percent_on_the_guest": 34}, "lowest_empty_orbital": {"eV": 1.51, "percent_on_the_guest": 35}}, "-3": {"nearest_atoms_Å": {"C": [2.16, 2.16, 2.16, 2.17]}, "guest_off_its_site_Å": 0.0, "largest_move_of_a_host_atom_Å": 0.28, "the_cell's_moment_μB": 0, "highest_filled_orbital": {"eV": 1.48, "percent_on_the_guest": 37}, "lowest_empty_orbital": {"eV": 3.05, "percent_on_the_guest": 1}}}}, "HSE06": {"moments_and_shares": "Hirshfeld's and Voronoi's, in our DFT code", "nearest_atoms_of_the_replaced_atom_Å": {"C": [1.89, 1.89, 1.89, 1.89]}, "by_charge": {"+1": {"nearest_atoms_Å": {"C": [2.12, 2.12, 2.13, 2.15]}, "guest_off_its_site_Å": 0.01, "largest_move_of_a_host_atom_Å": 0.25, "the_cell's_moment_μB": 2, "moment_on_the_guest_μB": 0.35, "highest_filled_orbital": {"eV": 0.02, "percent_on_the_guest": 12}, "lowest_empty_orbital": {"eV": 0.84, "percent_on_the_guest": 16}}, "0": {"nearest_atoms_Å": {"C": [2.13, 2.13, 2.13, 2.14]}, "guest_off_its_site_Å": 0.01, "largest_move_of_a_host_atom_Å": 0.25, "the_cell's_moment_μB": 3, "moment_on_the_guest_μB": 0.54, "highest_filled_orbital": {"eV": 0.23, "percent_on_the_guest": 13}, "lowest_empty_orbital": {"eV": 1.66, "percent_on_the_guest": 17}}, "-1": {"nearest_atoms_Å": {"C": [2.12, 2.13, 2.14, 2.16]}, "guest_off_its_site_Å": 0.05, "largest_move_of_a_host_atom_Å": 0.27, "the_cell's_moment_μB": 2, "moment_on_the_guest_μB": 0.4, "highest_filled_orbital": {"eV": 1.0, "percent_on_the_guest": 16}, "lowest_empty_orbital": {"eV": 1.86, "percent_on_the_guest": 18}}, "-2": {"nearest_atoms_Å": {"C": [2.14, 2.14, 2.14, 2.16]}, "guest_off_its_site_Å": 0.01, "largest_move_of_a_host_atom_Å": 0.27, "the_cell's_moment_μB": 1, "moment_on_the_guest_μB": 0.22, "highest_filled_orbital": {"eV": 1.21, "percent_on_the_guest": 18}, "lowest_empty_orbital": {"eV": 2.07, "percent_on_the_guest": 20}}, "-3": {"nearest_atoms_Å": {"C": [2.16, 2.16, 2.16, 2.17]}, "guest_off_its_site_Å": 0.0, "largest_move_of_a_host_atom_Å": 0.27, "the_cell's_moment_μB": 0, "highest_filled_orbital": {"eV": 1.44, "percent_on_the_guest": 20}, "lowest_empty_orbital": {"eV": 3.59, "percent_on_the_guest": 0}}}}, "DD-RSH-CAM": {"moments_and_shares": "Hirshfeld's and Voronoi's, in our DFT code", "nearest_atoms_of_the_replaced_atom_Å": {"C": [1.89, 1.89, 1.89, 1.89]}, "by_charge": {"+2": {"nearest_atoms_Å": {"C": [2.13, 2.14, 2.14, 2.14]}, "guest_off_its_site_Å": 0.03, "largest_move_of_a_host_atom_Å": 0.27, "the_cell's_moment_μB": 1, "moment_on_the_guest_μB": 0.16, "highest_filled_orbital": {"eV": -0.22, "percent_on_the_guest": 11}, "lowest_empty_orbital": {"eV": 0.93, "percent_on_the_guest": 14}}, "+1": {"nearest_atoms_Å": {"C": [2.13, 2.13, 2.15, 2.16]}, "guest_off_its_site_Å": 0.01, "largest_move_of_a_host_atom_Å": 0.26, "the_cell's_moment_μB": 2, "moment_on_the_guest_μB": 0.32, "highest_filled_orbital": {"eV": 0.01, "percent_on_the_guest": 10}, "lowest_empty_orbital": {"eV": 1.18, "percent_on_the_guest": 14}}, "0": {"nearest_atoms_Å": {"C": [2.15, 2.15, 2.15, 2.15]}, "guest_off_its_site_Å": 0.01, "largest_move_of_a_host_atom_Å": 0.27, "the_cell's_moment_μB": 3, "moment_on_the_guest_μB": 0.51, "highest_filled_orbital": {"eV": 0.21, "percent_on_the_guest": 11}, "lowest_empty_orbital": {"eV": 2.01, "percent_on_the_guest": 15}}, "-1": {"nearest_atoms_Å": {"C": [2.13, 2.14, 2.15, 2.17]}, "guest_off_its_site_Å": 0.04, "largest_move_of_a_host_atom_Å": 0.28, "the_cell's_moment_μB": 2, "moment_on_the_guest_μB": 0.37, "highest_filled_orbital": {"eV": 1.03, "percent_on_the_guest": 15}, "lowest_empty_orbital": {"eV": 2.17, "percent_on_the_guest": 16}}, "-2": {"nearest_atoms_Å": {"C": [2.15, 2.15, 2.15, 2.16]}, "guest_off_its_site_Å": 0.01, "largest_move_of_a_host_atom_Å": 0.27, "the_cell's_moment_μB": 1, "moment_on_the_guest_μB": 0.21, "highest_filled_orbital": {"eV": 1.25, "percent_on_the_guest": 16}, "lowest_empty_orbital": {"eV": 2.39, "percent_on_the_guest": 18}}, "-3": {"no_atom_moved_in_this_functional": true, "nearest_atoms_Å": {"C": [2.16, 2.16, 2.16, 2.17]}, "guest_off_its_site_Å": 0.0, "largest_move_of_a_host_atom_Å": 0.28, "the_cell's_moment_μB": 0, "highest_filled_orbital": {"eV": 1.44, "percent_on_the_guest": 18}, "lowest_empty_orbital": {"eV": 3.79, "percent_on_the_guest": 0}}}}}, "structure": {"host": {"relaxed_in": "r²SCAN", "relaxed_by": "our DFT code", "cell": {"a": 3.078, "c": 10.077}, "sites": [["Si", "2a", 0, 0, 0], ["Si", "2b", "1/3", "2/3", 0.2501], ["C", "2a", 0, 0, 0.1874], ["C", "2b", "1/3", "2/3", 0.4381]], "starting_structure": "a calculated one from the Alexandria database"}, "defect_in_r²SCAN": {"supercell_vectors_Å": [[0.0, 0.0, 10.077], [9.233, 5.331, 0.0], [0.0, 10.662, 0.0]], "the_16_nearest_atoms_from_the_guest_by_charge_Å": {"+2, not settled": [["C", -0.01, -2.01, -0.68], ["C", -1.75, 0.99, -0.69], ["C", 1.73, 1.0, -0.72], ["C", -0.03, -0.02, 2.13], ["Si", 1.56, 0.9, 2.54], ["Si", 1.55, 2.71, 0.02], ["Si", -1.55, 0.89, -2.56], ["Si", 3.12, -0.02, 0.02], ["Si", 0.0, -1.79, -2.56], ["Si", -1.55, 2.71, 0.04], ["Si", 1.58, -2.7, 0.04], ["Si", 1.55, 0.89, -2.57], ["Si", -3.13, -0.02, 0.03], ["Si", -1.58, -2.71, 0.04], ["Si", -1.6, 0.9, 2.56], ["Si", -0.02, -1.84, 2.56]], "+1, not settled": [["C", -0.02, -1.99, -0.71], ["C", -1.74, 0.98, -0.71], ["C", 1.74, 1.01, -0.71], ["C", 0.01, 0.0, 2.15], ["Si", -1.53, 2.7, 0.02], ["Si", 1.57, -2.68, 0.02], ["Si", -3.12, -0.01, 0.02], ["Si", -1.55, 0.89, -2.56], ["Si", 1.56, 2.7, 0.02], ["Si", 3.12, 0.0, 0.02], ["Si", 1.56, 0.9, -2.55], ["Si", -1.57, -2.7, 0.02], ["Si", 0.0, -1.79, -2.56], ["Si", 0.0, -1.81, 2.56], ["Si", -1.56, 0.9, 2.56], ["Si", 1.57, 0.91, 2.56]], "0": [["C", 0.01, -2.02, -0.71], ["C", -1.74, 1.01, -0.71], ["C", 1.75, 1.01, -0.71], ["C", 0.0, 0.0, 2.15], ["Si", -3.11, 0.0, 0.01], ["Si", -1.55, -2.7, 0.01], ["Si", -1.55, 2.7, 0.01], ["Si", -1.55, 0.9, -2.54], ["Si", 0.01, -1.8, -2.54], ["Si", 1.56, -2.7, 0.01], ["Si", 1.56, 2.7, 0.01], ["Si", 3.12, 0.0, 0.01], ["Si", 1.56, 0.9, -2.54], ["Si", -1.56, 0.9, 2.55], ["Si", 0.0, -1.8, 2.55], ["Si", 1.57, 0.9, 2.55]], "-1": [["C", -0.02, -2.0, -0.74], ["C", -1.75, 0.99, -0.74], ["C", 1.76, 1.02, -0.68], ["C", 0.04, 0.03, 2.14], ["Si", 1.53, -2.67, -0.01], ["Si", -1.55, 2.67, -0.01], ["Si", 0.02, -1.76, 2.54], ["Si", 1.56, 0.9, -2.52], ["Si", -1.52, 0.9, 2.54], ["Si", -1.54, -2.69, -0.02], ["Si", -3.1, 0.01, -0.02], ["Si", 3.11, 0.02, 0.01], ["Si", 1.57, 2.69, 0.01], ["Si", 0.0, -1.8, -2.54], ["Si", -1.56, 0.9, -2.54], ["Si", 1.57, 0.91, 2.56]], "-2": [["C", -0.04, -2.02, -0.73], ["C", -1.76, 0.98, -0.73], ["C", 1.75, 1.02, -0.72], ["C", 0.0, 0.0, 2.16], ["Si", 1.51, -2.68, -0.01], ["Si", -1.56, 2.65, -0.01], ["Si", 3.08, 0.03, -0.01], ["Si", 1.56, 2.65, -0.01], ["Si", 1.56, 0.9, -2.5], ["Si", 1.52, 0.88, 2.55], ["Si", -0.01, -1.76, 2.55], ["Si", -1.53, 0.87, 2.55], ["Si", -0.01, -1.8, -2.53], ["Si", -3.1, 0.0, -0.01], ["Si", -1.56, 0.89, -2.53], ["Si", -1.55, -2.69, -0.01]], "-3": [["C", -1.77, 1.02, -0.72], ["C", 0.0, -2.04, -0.72], ["C", 1.77, 1.02, -0.72], ["C", 0.0, 0.0, 2.17], ["Si", 1.56, 2.65, -0.02], ["Si", 3.07, 0.03, -0.02], ["Si", -1.56, 2.65, -0.02], ["Si", 1.56, 0.9, -2.49], ["Si", -1.56, 0.9, -2.49], ["Si", -3.07, 0.03, -0.02], ["Si", 0.0, -1.8, -2.49], ["Si", -1.51, -2.68, -0.02], ["Si", 1.51, -2.68, -0.02], ["Si", 1.52, 0.87, 2.54], ["Si", -1.52, 0.87, 2.54], ["Si", 0.0, -1.76, 2.54]]}}}, "notes": {"on all the methods": ["Charges from +3 to −3 were calculated, in a supercell of 96 atoms whose images lie 10.1 Å apart. There, at one mean-value k-point, away from Γ, VASP relaxed 79 defect structures with PBEsol, and then, with r²SCAN, the best at each charge that the defect held. A relaxation stops, often at its first step in the second functional, once it is predicted to gain under 4 meV more in the first or 8 meV in the second (16 after its first step), and that gain is counted. One that runs out of steps may have up to 50 meV left. The size correction (after Kumagai and Oba) uses a static permittivity of 9.8 to 10.4 by axis. Of the structures in PBEsol, 24 began from random distortions on the reported site, at charges of +2, +1, 0, −1, −2 and −3. Where PBEsol left other forms near the best there, the lowest few were relaxed in r²SCAN too. That stage found no clearly lower state that is counted. Each of two sites of Si had its own search through the charges. The numbers here are for the site Si2, on which the defect costs least in r²SCAN, to within 0.05 eV, at a charge of 0.", "The levels on the other site are only for information, and are from r²SCAN's energies in the first supercell, counted from HSE06's valence-band top. On Si1 it costs 0.10 eV more in mid-gap, and has (+2/+1) at 0.14 eV; (+1/0) at 0.59 eV; (0/−1) at 1.65 eV; (−1/−2) at 2.22 eV; (−2/−3) at 2.72 eV, though not all of that is settled.", "Only the nearest neighbours are listed, so longer bonds may be left out.", "An element's sites are numbered in the order in which the structure lists them.", "Every value leaves out spin–orbit coupling, which in r²SCAN hardly changes the host's gap.", "The host was relaxed with its symmetry kept. On a coarser k-mesh that both codes took, VASP's gap with the supercell's PAW files differs from our DFT code's in HSE06 by +0.004 eV (+0.1%), and in DD-RSH-CAM by +0.027 eV (+0.8%).", "DD-RSH-CAM's share of exact exchange comes from the electronic permittivity in r²SCAN, and wasn't made self-consistent. Fitted to the screening in the random-phase approximation on r²SCAN's bands, its inverse range is 1.45 Å⁻¹.", "The search can still miss a lower structure. In 91 settled defects of a random sample, twelve further random starting structures at each charge that they held lowered the least energy at some Fermi level by over 0.1 eV in 11, in r²SCAN's first supercell. The median of those falls was 0.4 eV (17% of the gap), and the largest 1.9 eV. Counting unstable charges too, 27 of 424 states fell by over 0.1 eV. This record's values include no such further random structures.", "To scale any error here, 0.1 eV is 3.2% of this crystal's gap in HSE06. The tests and other runs of ours that the methods' notes cite mostly used earlier builds of the programs."], "on r²SCAN": ["Aligned by the mean electrostatic potential, HSE06's valence-band top lies 0.48 eV below r²SCAN's, and its conduction-band bottom 0.05 eV above r²SCAN's, whose gap is 2.61 eV with the supercell's settings. Unless it is said below, a deep level stays put while those edges move, so its depth changes by that edge's shift.", "With r²SCAN, VASP also relaxed the states that are stable or nearly so in a larger supercell, of 184 atoms whose images lie 13.0 Å apart, and corrected them likewise. That changed their energies by −0.09 eV at +2, −0.03 eV at +1, −0.04 eV at 0, −0.07 eV at −1, 0.00 eV at −2, +0.02 eV at −2 with the hole trapped and −0.11 eV at −3. The results include those changes, while the structures and the relaxation that follows a capture are the first cell's. Any other charge takes the change of the nearest one that was repeated without a trapped carrier. Counting from the valence-band top, the first cell alone gave (+2/+1) at 0.14 eV; (+1/0) at 0.63 eV; (0/−1) at 1.72 eV; (−1/−2) at 2.17 eV; (−2/−3) at 2.80 eV. Not all of that is settled. A still larger cell might move (−2/−3) by up to as much again, either way.", "It isn't clear whether one of its orbitals shifts with a band edge from r²SCAN to HSE06, which leaves its donor level (between 2.52 and 3.00 eV below the conduction-band bottom) and its level (+2/+1) unsettled.", "At a charge of −3, it has 4 C at 2.16 Å, where Si had 4 C at 1.89 Å. At a charge of −2, with one unpaired electron and 72% of the atoms' spin on one Ag and two C, it has 4 C at 2.15 Å, where Si had 4 C at 1.89 Å. At a charge of −1, with two unpaired electrons and 66% of the atoms' spin on one Ag and three C, it has 4 C at 2.14 Å, where Si had 4 C at 1.89 Å. At a charge of 0, with three unpaired electrons and 74% of the atoms' spin on one Ag and four C, it has 4 C at 2.14 Å, where Si had 4 C at 1.89 Å. At a charge of +1, with two unpaired electrons and 71% of the atoms' spin on one Ag and three C, it has 4 C at 2.12 to 2.15 Å, where Si had 4 C at 1.89 Å.", "At a charge of −1 the defect can capture a hole from the valence-band top, which frees 1.69 eV. The atoms then move, by 0.6 amu^½ Å in mass-weighted distance, and give 0.22 eV to phonons, so the emission peaks at 1.47 eV. Of that relaxation, 0.10 eV is the correction for the cell's size, mostly for the ions' polarisation beyond it. The motion and its forces are only those within the cell. By the forces that set off that motion, the phonons' mean energy is 81 meV, and so the Huang–Rhys factor is 2.7. That makes the band 0.31 eV wide at half its height in the cold, and 0.33 eV at 300 K. The two states' parabolas cross 2.5 eV up, which is the classical barrier to capture without light. Any error in HSE06's gap passes into these energies. Stiff modes rule the phonons' mean energy, so the Huang–Rhys factor is a lower bound. This isn't the light of a transition within Ag's own d or f shells, which wasn't calculated. In our tests of an earlier version of this method in GaN, emission peaks were 0.15 to 0.9 eV too low, or 4 to 26% of its gap.", "Where Ag has a partly filled d or f shell, its levels are less sure, since r²SCAN misplaces such a shell.", "The energy at a charge of +2 turns on whether one of its orbitals shifts with a band edge from r²SCAN to HSE06, so neither that nor its levels are settled. Whether a charge more positive than +1 is stable isn't known, since that turns on an energy that this method can't give.", "These numbers aren't settled, and are only for information. With the Fermi level at the valence-band top, the formation energy came out at 6.72 eV at a charge of +3, 5.37 eV at +2 and 5.57 eV at +1. Counted from the valence-band top, the runs put the level (+2/+1) at 0.20 eV and the level (+1/0) at 0.62 eV.", "The supercell's shape and volume were held, and the strain around this Ag reaches its images, so the formation energies may be too high or too low.", "The size correction reaches 1.7 eV in the first supercell, so the energy at a charge of −3 is less sure. HSE06 often makes so wide a gap too narrow, by a few tenths of an eV or, in the widest, by over 2 eV, so levels may lie further from one edge or both than is given, and one just inside the true gap may be missed. The edges' error also passes into the formation energies of charged states, and of those with a shallow or localised carrier.", "The chemical potentials rest on energies at 0 K in r²SCAN, by our DFT code, of the elements, the host and any competing phases, each relaxed within its symmetry and searched for lower magnetic states in small cells. Those phases were picked from lists of known and predicted crystals by earlier calculations and learned potentials' estimates, so one may have been missed. Unmeasured cells that seem to be only the host with a little of the guest weren't counted."], "on HSE06": ["Our DFT code then relaxed the perfect cell and ten of the defect's structures in HSE06, on the same lattice. The perfect cell's atoms hardly moved. The valence-band top and the gap of 3.14 eV are HSE06's by our DFT code for the crystal's own cell, whose atoms were relaxed likewise, but on a k-mesh and with its symmetry kept. That hardly changed the gap.", "At each structure's end our DFT code searched for a lower electronic state, with the net spin free. The atoms were held in that search, so it can miss a state that is lower only once they have moved. For the states that count it found none more than 0.03 eV lower.", "At a charge of +1 the defect was also relaxed from this hybrid's state at a charge of 0, with a further hole put on another C nearby, which gave no clearly lower state with that hole trapped.", "With r²SCAN, VASP also relaxed the states that are stable or nearly so in a larger supercell, of 184 atoms whose images lie 13.0 Å apart, and corrected them likewise. That changed their energies by −0.09 eV at +2, −0.03 eV at +1, −0.04 eV at 0, −0.07 eV at −1, 0.00 eV at −2 and −0.11 eV at −3. HSE06 wasn't run in that cell, and its energies at those charges are given the same changes. A still larger cell might move a level by up to as much again, either way. Any other charge takes the change of the nearest one that was repeated without a trapped carrier. Where its own hole is spread and not trapped, that state takes the change of the one without it.", "As the Fermi level rises through the gap, the defect's charge goes from +1 to 0, then −1, then −2, then −3. (+1/0) lies 0.33 eV above the valence-band top and 2.81 eV below the conduction-band bottom. (0/−1) lies 1.46 eV above the valence-band top and 1.68 eV below the conduction-band bottom. (−1/−2) lies 2.07 eV above the valence-band top and 1.07 eV below the conduction-band bottom. (−2/−3) lies 2.48 eV above the valence-band top and 0.66 eV below the conduction-band bottom.", "Counting from the valence-band top, the study from r²SCAN's energies, in the same gap, has (+2/+1) at 0.20 eV; (+1/0) at 0.62 eV; (0/−1) at 1.69 eV; (−1/−2) at 2.24 eV; (−2/−3) at 2.69 eV. Not all of that study's levels are settled.", "At a charge of −3, it has 4 C at 2.16 Å, where Si had 4 C at 1.89 Å. At a charge of −2, with one unpaired electron and 62% of the atoms' spin on one Ag and two C, it has 4 C at 2.14 Å, where Si had 4 C at 1.89 Å. At a charge of −1, with two unpaired electrons and 63% of the atoms' spin on one Ag and three C, it has 4 C at 2.12 to 2.16 Å, where Si had 4 C at 1.89 Å. At a charge of 0, with three unpaired electrons and 63% of the atoms' spin on one Ag and four C, it has 4 C at 2.14 Å, where Si had 4 C at 1.89 Å. At a charge of +1, with two unpaired electrons and 63% of the atoms' spin on one Ag and three C, it has 4 C at 2.12 to 2.15 Å, where Si had 4 C at 1.89 Å.", "The defect's own relaxation in HSE06 gained 0.02 eV at +3, 0.01 eV at +2, 0.01 eV at +1, 0.00 eV at 0, 0.05 eV at −1, 0.00 eV at −2 and 0.00 eV at −3.", "At a charge of 0 the defect can capture an electron from the conduction-band bottom, which frees 1.68 eV. The atoms then move, by 0.7 amu^½ Å in mass-weighted distance, and give 0.23 eV to phonons, so the emission peaks at 1.44 eV. Of that relaxation, 0.09 eV is the correction for the cell's size, mostly for the ions' polarisation beyond it. The motion and its forces are only those within the cell. By the forces that set off that motion, the phonons' mean energy is 84 meV, and so the Huang–Rhys factor is 2.8. That makes the band 0.33 eV wide at half its height in the cold, and 0.34 eV at 300 K. The two states' parabolas cross 2.2 eV up, which is the classical barrier to capture without light. Any error in HSE06's gap passes into these energies. Stiff modes rule the phonons' mean energy, so the Huang–Rhys factor is a lower bound. This isn't the light of a transition within Ag's own d or f shells, which wasn't calculated. This hybrid's light, as it's calculated here, wasn't checked against measurement.", "Where Ag has a partly filled d or f shell, its levels are less sure, since its starting structures and spins come from semilocal functionals, and a hybrid too can misplace such a shell.", "HSE06 often makes so wide a gap too narrow, by a few tenths of an eV or, in the widest, by over 2 eV, so levels may lie further from one edge or both than is given, and one just inside the true gap may be missed.", "The search can miss holes that are trapped on separate anions, and the hybrid was given a further start for them only where its notes say so, on one choice of atoms. So a state with several holes may lie lower than any here, by some tenths of an eV or more, which would move or add levels on the valence band's side.", "A further hole began with its spin parallel to the others. "], "on DD-RSH-CAM": ["Our DFT code then relaxed the perfect cell and ten of the defect's structures in DD-RSH-CAM, on the same lattice. The perfect cell's atoms hardly moved. The valence-band top and the gap of 3.34 eV are DD-RSH-CAM's by our DFT code for the crystal's own cell, whose atoms were relaxed likewise, but on a k-mesh and with its symmetry kept. That hardly changed the gap. DD-RSH-CAM's share of exact exchange falls from 100% at short range to 15% at long range, which is the inverse of the crystal's electronic permittivity, and is half way between at 0.3 Å.", "At each structure's end our DFT code searched for a lower electronic state, with the net spin free. The atoms were held in that search, so it can miss a state that is lower only once they have moved. For the states that count it found none more than 0.03 eV lower.", "At a charge of +1 the defect was also relaxed from this hybrid's state at a charge of 0, with a further hole put on another C nearby, which gave no clearly lower state with that hole trapped.", "With r²SCAN, VASP also relaxed the states that are stable or nearly so in a larger supercell, of 184 atoms whose images lie 13.0 Å apart, and corrected them likewise. That changed their energies by −0.09 eV at +2, −0.03 eV at +1, −0.04 eV at 0, −0.07 eV at −1, 0.00 eV at −2 and −0.11 eV at −3. DD-RSH-CAM wasn't run in that cell, and its energies at those charges are given the same changes. A still larger cell might move a level by up to as much again, either way. Any other charge takes the change of the nearest one that was repeated without a trapped carrier. Where its own hole is spread and not trapped, that state takes the change of the one without it.", "As the Fermi level rises through the gap, the defect's charge goes from +2 to +1, then 0, then −1, then −2, then −3. (+2/+1) lies 0.03 eV above the valence-band top and 3.31 eV below the conduction-band bottom. (+1/0) lies 0.47 eV above the valence-band top and 2.86 eV below the conduction-band bottom. (0/−1) lies 1.65 eV above the valence-band top and 1.69 eV below the conduction-band bottom. (−1/−2) lies 2.25 eV above the valence-band top and 1.09 eV below the conduction-band bottom. (−2/−3) lies 2.64 eV above the valence-band top and 0.70 eV below the conduction-band bottom.", "Counting from the valence-band top, the study from r²SCAN's energies, in HSE06's gap of 3.1 eV, has (+2/+1) at 0.20 eV; (+1/0) at 0.62 eV; (0/−1) at 1.69 eV; (−1/−2) at 2.24 eV; (−2/−3) at 2.69 eV. That puts (+2/+1) 2.94 eV, (+1/0) 2.52 eV, (0/−1) 1.45 eV, (−1/−2) 0.90 eV and (−2/−3) 0.45 eV below HSE06's conduction-band bottom. Not all of that study's levels are settled.", "At a charge of −3, it has 4 C at 2.16 Å, where Si had 4 C at 1.89 Å. At a charge of −2, with one unpaired electron and 63% of the atoms' spin on two C and one Ag, it has 4 C at 2.15 Å, where Si had 4 C at 1.89 Å. At a charge of −1, with two unpaired electrons and 63% of the atoms' spin on one Ag and three C, it has 4 C at 2.13 to 2.17 Å, where Si had 4 C at 1.89 Å. At a charge of 0, with three unpaired electrons and 63% of the atoms' spin on one Ag and four C, it has 4 C at 2.15 Å, where Si had 4 C at 1.89 Å. At a charge of +1, with two unpaired electrons and 63% of the atoms' spin on three C and one Ag, it has 4 C at 2.13 to 2.16 Å, where Si had 4 C at 1.89 Å.", "The defect's own relaxation in DD-RSH-CAM gained 0.03 eV at +3, 0.02 eV at +2, 0.02 eV at +1, 0.00 eV at 0, 0.07 eV at −1, 0.00 eV at −2 and 0.00 eV at −3.", "At a charge of 0 the defect can capture an electron from the conduction-band bottom, which frees 1.69 eV. The atoms then move, by 0.7 amu^½ Å in mass-weighted distance, and give 0.24 eV to phonons, so the emission peaks at 1.44 eV. Of that relaxation, 0.09 eV is the correction for the cell's size, mostly for the ions' polarisation beyond it. The motion and its forces are only those within the cell. By the forces that set off that motion, the phonons' mean energy is 83 meV, and so the Huang–Rhys factor is 2.9. That makes the band 0.34 eV wide at half its height in the cold, and 0.35 eV at 300 K. The two states' parabolas cross 2.1 eV up, which is the classical barrier to capture without light. Any error in DD-RSH-CAM's gap passes into these energies. Stiff modes rule the phonons' mean energy, so the Huang–Rhys factor is a lower bound. This isn't the light of a transition within Ag's own d or f shells, which wasn't calculated. This hybrid's light, as it's calculated here, wasn't checked against measurement.", "Where Ag has a partly filled d or f shell, its levels are less sure, since its starting structures and spins come from semilocal functionals, and a hybrid too can misplace such a shell. That near the valence-band top, and at so high a charge, (+2/+1) may not lie in the gap at all, given the error of the correction for the cell's size.", "The search can miss holes that are trapped on separate anions, and the hybrid was given a further start for them only where its notes say so, on one choice of atoms. So a state with several holes may lie lower than any here, by some tenths of an eV or more, which would move or add levels on the valence band's side.", "A further hole began with its spin parallel to the others. "]}, "run_times": ["HSE06 single point, with a search for lower states, in our DFT code (96 atoms): 147 s on 8 vCPUs (AMD EPYC).", "HSE06 relaxation, with a search for lower states, in our DFT code, 2 runs (96 atoms): 65 to 1,401 s each on 8 vCPUs (AMD EPYC, Intel Xeon).", "HSE06 band edges of the host in our DFT code, 2 runs (8 atoms): 6 to 9 s each on 16 vCPUs (AMD EPYC).", "HSE06 relaxation of the host's own cell in our DFT code (8 atoms): 11 s on 8 vCPUs (AMD EPYC).", "HSE06 relaxation, with a search for lower states, in our DFT code, 9 runs (96 atoms): 12 to 39 s each on one H200.", "DD-RSH-CAM single point, with a search for lower states, in our DFT code (96 atoms): 237 s on 8 vCPUs (AMD EPYC).", "DD-RSH-CAM relaxation, with a search for lower states, in our DFT code, 2 runs (96 atoms): 75 to 2,492 s each on 8 vCPUs (AMD EPYC, Intel Xeon).", "DD-RSH-CAM band edges of the host in our DFT code, 2 runs (8 atoms): 7 to 9 s each on 16 vCPUs (AMD EPYC).", "DD-RSH-CAM relaxation of the host's own cell in our DFT code (8 atoms): 19 s on 8 vCPUs (AMD EPYC).", "DD-RSH-CAM relaxation, with a search for lower states, in our DFT code, 9 runs (96 atoms): 20 to 75 s each on one H200.", "HSE06 single point, with a search for lower states, in our DFT code (96 atoms): 18 s on one H200.", "DD-RSH-CAM single point, with a search for lower states, in our DFT code (96 atoms): 31 s on one H200.", "HSE06 single point of a reference in our DFT code, 2 runs (1 to 2 atoms): 7 to 13 s each on 8 vCPUs (AMD EPYC).", "r²SCAN single point, with a search for lower states, in our DFT code, 7 runs (96 atoms): 30 to 208 s each on 8 vCPUs (AMD EPYC, Intel Xeon).", "r²SCAN single point of a reference in our DFT code, 2 runs (1 to 2 atoms): 2 to 5 s each on 8 vCPUs (AMD EPYC).", "G₀W₀ of the host in our DFT code (8 atoms): 13 s on 16 vCPUs (Intel Xeon).", "G₀W₀ of a doped supercell in our DFT code (96 atoms): 32 s on 16 vCPUs (AMD EPYC)."]}